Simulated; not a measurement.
{"formula": "Sn2Se3S", "space_group": "Pm", "property": "lattice thermal conductivity", "of": {"temperature_K": 300}, "method": {"name": "the phonons' Boltzmann equation with three-phonon, four-phonon and isotope scattering, and wave-like tunnelling between branches, on forces from r²SCAN+rVV10", "program": "The DFT code, phono3py 4.13 and FourPhonon 1.3, with our own scripts for the force constants", "known_error": "In our test of r²SCAN+rVV10 near 300 K on 14 crystals of layers or chains, and none of molecules, it was typically a factor of 1.4 from the measured value, and mostly too high."}, "notes": ["Se and S are ordered here on sites with like surroundings, over which a real sample may mix them at random. The conductivity is the ordered model's. Scattering by disorder is left out, so the disordered alloy's may be several times lower, above all where it mixes unlike masses.", "The conductivity is a mean over directions, for the perfect lattice as it is at 0 K, whether or not that survives to this temperature.", "The force constants were fitted to the forces in 244 randomly displaced supercells, with Born charges found by perturbation theory with r²SCAN.", "Across weak bonds the value is the least sure: in three layered crystals, other random supercells moved it by 11 to 24%, and the ratio of the best direction to the worst by up to 37%.", "The strongest bonds set the cubic forces' share, which says little of a loosely held atom.", "The carriers' medians are weighted by the heat that each mode carries, and that of the free path needn't be the product of the other two. These medians follow whichever modes still carry the heat, so more scattering can raise them.", "The carriers' speed along a direction is only its part that way, and the figures that name no direction are of the mean.", "Branches are counted from the lowest at each wavevector.", "The phonons' mesh has 2,057 wavevectors, and a listed mode's share of the heat is that of all its equivalent wavevectors together. The modes nearest Γ also stand for the longer waves that the mesh misses, so their shares, and those of the lowest frequencies, depend on the mesh.", "Tunnelling between branches is in the conductivity, and is left out of the shares of the heat and of the medians.", "The grains' walls are taken to scatter every phonon. The values by axis within one grain include tunnelling.", "An element's sites are numbered in the order in which the structure lists them.", "Wavevectors q are in the reciprocal axes of the conventional cell.", "The values leave out spin–orbit coupling."], "caution": "The crystal's structure or ground state is in some doubt; see the notes after the results.", "structure": {"cell": {"a": 6.179, "b": 3.786, "c": 6.551, "beta": 89.97}, "sites": [["Sn", "1a", 0, 0, 0], ["Sn", "1b", 0.0035, 0.5, 0.4957], ["Se", "1a", 0.2595, 0, 0.3298], ["Se", "1a", 0.7449, 0, 0.6635], ["Se", "1b", 0.2568, 0.5, 0.8321], ["S", "1b", 0.7692, 0.5, 0.1662]], "relaxed_in": "r²SCAN+rVV10", "starting_structure": "a calculated one from the Open Quantum Materials Database"}, "values": {"conductivity_W_per_m_K": 6.7, "conductivity_by_axis_W_per_m_K": {"a": 1.4, "b": 9.4, "c": 9.3}, "isotopically_pure_conductivity_W_per_m_K": 6.8, "conductivity_in_100_nm_grains_W_per_m_K": 4.2, "conductivity_by_axis_within_one_100_nm_grain_W_per_m_K": {"a": 0.63, "b": 6.1, "c": 5.8}, "frequency_below_which_heat_is_carried_in_100_nm_grains_cm-1": {"50%": 64, "90%": 111}, "percent_of_heat_by_the_lowest_three_branches_in_100_nm_grains": 56, "lattice_thermal_diffusivity_mm2_per_s": 4.4, "isochoric_heat_capacity_MJ_per_m3_K": 1.54, "heat_carriers": {"median_free_path_nm": 41, "median_speed_km_per_s": 2.4, "median_lifetime_ps": 14, "percent_of_heat_capacity_that_carries_half_the_heat": 2.2}, "heat_carriers_along_the_best_direction": {"median_speed_km_per_s": 2.2, "median_lifetime_ps": 12, "percent_of_heat_capacity_that_carries_half_the_heat": 1.5}, "heat_carriers_along_the_worst_direction": {"median_speed_km_per_s": 1.2, "median_lifetime_ps": 73, "percent_of_heat_capacity_that_carries_half_the_heat": 0.11}, "frequency_below_which_heat_is_carried_cm-1": {"50%": 48, "90%": 102}, "percent_of_heat_by_frequency_cm-1": {"0 to 20": 12, "20 to 40": 32, "40 to 60": 17, "60 to 80": 14, "80 to 100": 14, "100 to 120": 7, "over 120": 5}, "percent_of_heat_by_branch": {"1": 14, "2": 19, "3": 34, "4": 17, "5": 9, "6": 2, "7 to 18": 4}, "modes_that_carry_the_most_heat": [{"branch": 3, "at": "q = (1/11, 0, −1/11)", "equivalent_wavevectors": 2, "frequency_cm-1": 22, "speed_km_per_s": 4.3, "lifetime_ps": 150, "percent_of_heat": 1.8}, {"branch": 3, "at": "q = (1/11, 1/17, 1/11)", "equivalent_wavevectors": 4, "frequency_cm-1": 33, "speed_km_per_s": 4.4, "lifetime_ps": 77, "percent_of_heat": 1.8}, {"branch": 3, "at": "q = (1/11, 1/17, 0)", "equivalent_wavevectors": 4, "frequency_cm-1": 25, "speed_km_per_s": 4.2, "lifetime_ps": 72, "percent_of_heat": 1.8}, {"branch": 3, "at": "q = (0, 0, 1/11)", "equivalent_wavevectors": 2, "frequency_cm-1": 22, "speed_km_per_s": 4.6, "lifetime_ps": 120, "percent_of_heat": 1.7}, {"branch": 3, "at": "q = (0, 1/17, 1/11)", "equivalent_wavevectors": 4, "frequency_cm-1": 32, "speed_km_per_s": 4.5, "lifetime_ps": 60, "percent_of_heat": 1.6}, {"branch": 3, "at": "q = (1/11, 0, 0)", "equivalent_wavevectors": 2, "frequency_cm-1": 11, "speed_km_per_s": 2.1, "lifetime_ps": 430, "percent_of_heat": 1.5}, {"branch": 3, "at": "q = (0, 1/17, 0)", "equivalent_wavevectors": 2, "frequency_cm-1": 24, "speed_km_per_s": 4.5, "lifetime_ps": 88, "percent_of_heat": 1.4}, {"branch": 3, "at": "q = (2/11, 1/17, 1/11)", "equivalent_wavevectors": 4, "frequency_cm-1": 35, "speed_km_per_s": 4.0, "lifetime_ps": 64, "percent_of_heat": 1.0}], "heat_capacity_weighted_anharmonic_linewidth_percent_of_frequency": 1.8, "cubic_forces_at_classical_thermal_displacements_percent_of_harmonic": 16, "four_phonon_percent_of_heat_carrying_phonons_scattering": 4, "tunnelling_percent_of_conductivity": 2}, "ground_state": {"method": "r²SCAN+rVV10", "program": "dft", "energy_above_hull_meV_per_atom": 6, "magnetic_order": "none"}, "notes_on_the_results": {"notes": ["The conductivity would be 5% higher without four-phonon scattering, and 5% lower in the relaxation-time approximation.", "Our own correction for the longest sound waves, which phono3py's mesh samples poorly, gives 8% of the conductivity.", "By the fitted force constants, the lowest optical mode at Γ is 66 cm⁻¹, with 69% of its kinetic energy on Sn (36% on Sn1 and 33% on Sn2) and 28% on Se (11% on Se3); and the lowest mode of the waves that double the cell, at q = (1/2, 0, 0), is 23 cm⁻¹, moving the atoms mostly along b, with 51% of its kinetic energy on Sn (26% on Sn2 and 24% on Sn1) and 43% on Se (16% on Se1 and 14% on Se2). Under 40 cm⁻¹ the fit can be off by tens of cm⁻¹, and can hide a weak instability. A mode can be low because its atoms are heavy, so these shares needn't show which atom is held most loosely.", "A separate calculation of its harmonic spectrum, by frozen waves, found no imaginary mode at its own wavevectors.", "The remaining notes are on the crystal's structure and ground state.", "At its size, the gap in r²SCAN+rVV10 is typically 20 to 40% too narrow, by our tests, and can be under half the real one."]}, "run_times": {"this_property": ["Drawing of randomly displaced supercells: 2 s on 4 vCPUs (AMD EPYC).", "r²SCAN+rVV10 single point, 122 runs: from 6 s (30 atoms, 2×2×2 k-mesh) to 19 s (30 atoms, 3×3×3 k-mesh) on 16 vCPUs (AMD EPYC), summing to 21 min.", "r²SCAN+rVV10 single point, 126 runs: from 13 s (18 atoms, 15 k-points) to 32 s (24 atoms, 12 k-points) on 4 vCPUs (AMD EPYC), summing to 42 min.", "r²SCAN DFPT permittivity and Born charges with their ground state (6 atoms, 144 k-points, further k-points of its own for the field's response): 33 s on 16 vCPUs (AMD EPYC).", "phono3py and FourPhonon, phonon Boltzmann transport with three-phonon scattering and randomly sampled four-phonon processes, after a fit of force constants to given forces (6 atoms, 2,057 three-phonon q-points): 5.5 min on 16 vCPUs (AMD EPYC).", "Together these used 10 vCPU-hours."]}}